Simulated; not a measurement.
{"title": "GeCl₄ leaving (*Ge)GeCl₃, with a neighbour's Cl, on Si₀.₅Ge₀.₅(100)-(2×1), with one Cl on each dimer atom (after 2 Cl₂), at site 3", "sort": "elimination of a saturated product", "process": "chemical etching, by neutral molecules or atoms in a vacuum, with no ions, light or solvent", "equation": "(*Ge)GeCl₃ + *Ge–Cl → *Ge + *Ge + GeCl₄(g)", "notation": "A star marks an atom that is bound to the rest of the solid, a dot a dangling bond, and (g) one molecule or atom in the gas.", "surface": "Si₀.₅Ge₀.₅(100)-(2×1), with one Cl on each dimer atom. The surface had already been through (*Ge)₂(*SiCl)GeCl + Cl₂(g) → (*Ge)₂GeCl₂ + *SiCl₂. Then came (*Ge)₂GeCl₂ + Cl₂(g) → (*Ge)GeCl₃ + *GeCl. Each earlier step gave the lowest such product that a search found, whatever its barrier.", "series": [{"series": "A surface atom takes a neighbour's end group (the atom's end groups: Cl₃; the atom's bonds to the solid: 1; the earlier steps: 2 × Cl₂; the group that moves: Cl)", "what_changes": "the surface and its site", "here": "Si₀.₅Ge₀.₅(100)-(2×1), with one Cl on each dimer atom; site 3; (*Ge)GeCl₃"}, {"series": "A surface atom takes a neighbour's end group (the surface: Si₀.₅Ge₀.₅(100)-(2×1), with one X on each dimer atom; the site: atom 52, (*Ge)GeX₃; the atom's end groups: X₃; the atom's bonds to the solid: 1; the earlier steps: 2 × X₂; the group that moves: X)", "what_changes": "the halogen X", "here": "Cl"}], "method": {"slab": "The slab was cut from the bulk crystal, with 7 atomic layers and an H-capped back. The lowest 2 layers and their H are held. For this record DFT relaxed all but the 32 held atoms of the slab's 84 (Ge₂₈Si₂₈H₁₆Cl₁₂), in a periodic cell of 11.07 by 11.07 Å at 90° (1.22 nm²) that is 27.5 Å high.", "dft": "Plane-wave PAW DFT, with a cutoff of 510 eV (around which the plane waves fade out), a 2×2 mesh of k-points shifted from Γ by 0.5 and 0.5 of a step, Gaussian smearing of 0.01 eV and a dipole correction. Each gas is one molecule in a box, at the same cutoff. Structures were converged on r²SCAN+rVV10's own forces, to 0.03 eV/Å unless a doubt says otherwise, by our optimiser, in which a learned potential only chooses the next point. Each energy is then a single point with a search for lower electronic states, magnetic ones included. The values in HSE06-D3(BJ), rev-vdW-DF2 and RPBE are such single points on r²SCAN+rVV10's structures, and not those methods' own minima or saddles. RPBE has no dispersion term, so can put a state that dispersion binds, as it does a large adsorbed molecule, far too high.", "search": "Paths were searched with the potential PET-MAD (PET-MAD-S 1.6, learned from r²SCAN without spin), with D3(BJ) added. From 3 choices of reacting atoms it relaxed 95 poses with the bonds half made, tried to climb from 3 of them to saddles, and drove the bonds from 10 other starts, and found 11 paths, repeats included. 5 of the lowest paths were then tried in DFT. Each saddle has a negative curvature in DFT, and was followed down on both sides. A lower path, or another reaction altogether, may exist. Beside those counts, a second search from 22 new starts, with another learned potential, offered DFT two further paths. The lowest product was also sought by a second search, from new starts. ", "zero_point_terms": "They are harmonic, from the vibrations of 14 atoms at and around the reacting bonds, with all the others held."}, "known_errors": ["Against seven measured activation energies of eliminations from silanes, halodisilanes and germanes in the gas, r²SCAN+rVV10 with zero-point terms was off by 0.18 eV on average (8%), and missed our mark on the changes between like reactions (0.28 eV off, or about 100% of their mean size). On those molecules ωB97M-V (7%) and CCSD(T) (5%) met our marks. Taking SiF₂, SiCl₂, GeCl₂ or GeBr₂ out of a whole dimer on a perfect (100) terrace needed about twice the energy that their measured desorption temperatures imply (2.1 eV or 93% more, for an assumed prefactor of 10¹⁴ per second), which missed our mark, so a real face probably loses them by another route.", "In a random 44 steps with a whole barrier, a harder search from another seed moved that by a mean 0.04 eV (3%), and lowered no highest saddle by over 0.05 eV, but in two it found only a barrier 0.3 or 0.5 eV (5 or 48%) higher. Of eight with a partial or stray path, it lowered one by 1.05 eV (75% of those barriers' mean). Of 11 with no barrier, it gave a saddle in one. ", "Energies are electronic ones, extrapolated to no smearing, with no zero-point, thermal or entropy terms and no spin–orbit coupling. They hold for this slab and coverage, and the slab's size wasn't varied for this case.", "A surface that earlier steps prepared may not be in its lowest form. ", "The earlier steps leave the group in a pit, where its neighbours' new atoms can press on it, and its leaving relieves that strain. "], "doubts": ["The alloy is one random arrangement, with each layer half Ge and every dimer Si–Ge, whereas Ge gathers at a real face.", "Some of these results are doubtful; see the notes after them."], "reacting_bonds": {"mechanism_searched": "The reacting Ge atom takes Cl from a nearby atom, and leaves. The two atoms that lose a bond are free to join.", "site_and_mechanism": "from a nearby atom", "bonds_to_form": ["Ge52–Cl84"], "bonds_to_break": ["Ge45–Cl84", "Ge52–Ge44"], "pairs_that_the_search_drew_together": ["Ge45–Ge44"]}, "outcome": "Three saddles were found on the path. On the way other bonds change, and later change back (in intermediate 1, Ge44–Cl84 and Si51–Cl81 formed). The group first parts from its back bond, and only then takes the neighbour's Cl. ", "values": [{"quantity": "barrier", "definition": "The energy of saddle 3 less that of intermediate 1. It's the path's largest rise from a minimum to a later saddle. The barrier counts from intermediate 1, in which other bonds have already changed, and so is that of the way on from there. Each method takes its own largest such value, among the sound states that it calculated, so in RPBE it's from intermediate 1 to saddle 2.", "eV": {"r²SCAN+rVV10": 0.45, "HSE06-D3(BJ)": 0.55, "rev-vdW-DF2": 0.57, "RPBE": 0.11}, "agreement": "The slab's 3 methods with dispersion span 0.12 eV, or 27% of r²SCAN+rVV10's value.", "zero_point_term_to_add_eV": {"r²SCAN+rVV10": -0.01}}, {"quantity": "reverse barrier", "definition": "The energy of saddle 3 less that of the path's end. It's the largest such rise on the way back from the path's end. Each method takes its own largest such value, among the sound states that it calculated, so in rev-vdW-DF2 and RPBE it's from the path's end to saddle 1.", "eV": {"r²SCAN+rVV10": 0.76, "HSE06-D3(BJ)": 0.82, "rev-vdW-DF2": 0.74, "RPBE": 2.2}, "agreement": "The slab's 3 methods with dispersion span 0.08 eV, or 11% of r²SCAN+rVV10's value.", "zero_point_term_to_add_eV": {"r²SCAN+rVV10": -0.01}}, {"quantity": "largest rise", "definition": "Each method's own largest rise from one state to a later one, between the reactants and the products, among the states that it calculated. In r²SCAN+rVV10 it's from intermediate 1 to saddle 3.", "eV": {"r²SCAN+rVV10": 0.45, "HSE06-D3(BJ)": 0.55, "rev-vdW-DF2": 0.57, "RPBE": 0.11}, "agreement": "The slab's 3 methods with dispersion span 0.12 eV, or 27% of r²SCAN+rVV10's value.", "zero_point_term_to_add_eV": {"r²SCAN+rVV10": -0.01}}, {"quantity": "reaction energy", "definition": "The energy of the products apart less that of the surface before the step. It's negative where the step releases energy. The surface after is the lowest of 2 relaxed forms.", "eV": {"r²SCAN+rVV10": -0.21, "HSE06-D3(BJ)": 0.0, "rev-vdW-DF2": -0.39, "RPBE": -2.66}, "agreement": "The slab's 3 methods with dispersion span 0.39 eV, or 186% of r²SCAN+rVV10's value. RPBE, without dispersion, has the same sign as r²SCAN+rVV10.", "zero_point_term_to_add_eV": {"r²SCAN+rVV10": -0.05}}, {"quantity": "reaction energy before anything leaves", "definition": "The energy of the path's end less that of the surface before the step.", "eV": {"r²SCAN+rVV10": -0.54, "HSE06-D3(BJ)": -0.42, "rev-vdW-DF2": -0.69, "RPBE": -2.46}, "agreement": "The slab's 3 methods with dispersion agree on the sign, and span 0.27 eV, or 50% of r²SCAN+rVV10's value. RPBE, without dispersion, has the same sign as r²SCAN+rVV10.", "zero_point_term_to_add_eV": {"r²SCAN+rVV10": -0.04}}, {"quantity": "desorption energy of what leaves", "definition": "The energy of the products apart less that of the path's end. It includes the surface's relaxation afterwards, and no barrier to it was searched for.", "eV": {"r²SCAN+rVV10": 0.32, "HSE06-D3(BJ)": 0.42, "rev-vdW-DF2": 0.3, "RPBE": -0.2}, "agreement": "The slab's 3 methods with dispersion agree on the sign, and span 0.12 eV, or 38% of r²SCAN+rVV10's value. RPBE, without dispersion, has the opposite sign to r²SCAN+rVV10.", "zero_point_term_to_add_eV": {"r²SCAN+rVV10": -0.01}}], "rate_constants": {"about": "log₁₀ of rates in s⁻¹ over one saddle at one site, by harmonic transition-state theory. Each takes its method's energies, and r²SCAN+rVV10's quantum vibrations of the atoms that the zero-point terms cover, with those under 50 cm⁻¹ raised to that. The spread is that of the methods with dispersion. It isn't the whole error, since tunnelling, other paths, anharmonic motion and the other atoms' entropy are left out. None is given where a barrier is too low for the theory, or from a molecule that the method binds by under 3kT. They haven't been checked against measurements, and aren't rates of growth or etching.", "tables": [{"of": "From intermediate 1 over saddle 3.", "rates": [{"celsius": 25, "log10_per_second": {"r²SCAN+rVV10": 5.3, "HSE06-D3(BJ)": 3.5, "rev-vdW-DF2": 3.3, "RPBE": null}, "spread_in_decades": 2.0}, {"celsius": 250, "log10_per_second": {"r²SCAN+rVV10": 8.6, "HSE06-D3(BJ)": 7.6, "rev-vdW-DF2": 7.4, "RPBE": null}, "spread_in_decades": 1.2}, {"celsius": 600, "log10_per_second": {"r²SCAN+rVV10": 10.3, "HSE06-D3(BJ)": 9.7, "rev-vdW-DF2": 9.6, "RPBE": null}, "spread_in_decades": 0.7}]}, {"of": "Backwards from the path's end over saddle 3.", "rates": [{"celsius": 25, "log10_per_second": {"r²SCAN+rVV10": -0.1, "HSE06-D3(BJ)": -1.2, "rev-vdW-DF2": 0.7, "RPBE": null}, "spread_in_decades": 1.9}, {"celsius": 250, "log10_per_second": {"r²SCAN+rVV10": 5.4, "HSE06-D3(BJ)": 4.8, "rev-vdW-DF2": 5.8, "RPBE": null}, "spread_in_decades": 1.0}, {"celsius": 600, "log10_per_second": {"r²SCAN+rVV10": 8.3, "HSE06-D3(BJ)": 7.9, "rev-vdW-DF2": 8.6, "RPBE": null}, "spread_in_decades": 0.7}]}]}, "notes": ["A separate search over sites and conformers found no product of this equation alone that lies more than 0.05 eV below this path's.", "In rev-vdW-DF2 the atoms' moments differ much from r²SCAN+rVV10's in saddle 3."], "states": {"about": "All of these are r²SCAN+rVV10's, unless a key names another method. An atom's number is its place in the cell, and a bonded neighbour is any atom within about 1.3 times the sum of the covalent radii, which at a saddle can be a mere contact. Energies count from the surface before the step, with any arriving gas far away. An imaginary wavenumber is from DFT's curvature along a direction that the optimiser's model gave, so its size is a lower limit. Bader's charges are left out where their basins were doubtful, and on a slab with covalent bonds between like atoms, where their signs can mislead. Löwdin's are on another scale, and are too positive by the electrons that their orbitals miss, as their mean shows. Atoms' moments are Hirshfeld's. A slab's gap and edges are those of the whole thin slab at its k-points, surface states and underside included, so they aren't the material's own. Those points omit Γ, so they can overstate even the slab's gap, and serve only to compare states. Where a molecule has no bound empty level, its LUMO is a state of its box. The dipole is the whole cell's, and is positive where its positive end is on top.", "in_order": [{"state": "the surface before the step", "is": "a minimum", "energy_eV": 0.0, "lengths_Å": {"Ge52–Cl84": 2.88, "Ge45–Cl84": 2.24, "Ge52–Ge44": 2.57, "Ge45–Ge44": 4.39}, "bonded_neighbours_Å": {"Ge44": "Si51 2.42, Ge36 2.51, Ge39 2.52, Ge52 2.57", "Ge45": "Cl84 2.24, Si53 2.38, Si40 2.38, Si37 2.43", "Ge52": "Cl76 2.17, Cl83 2.17, Cl81 2.18, Ge44 2.57", "Cl84": "Ge45 2.24"}, "loewdin_charges_e": {"Ge44": 0.02, "Ge45": 0.18, "Ge52": 0.72, "Cl84": -0.21, "mean of all atoms": 0.04}, "gap_eV": {"r²SCAN+rVV10": 1.59, "HSE06-D3(BJ)": 2.04}, "band_edges_from_the_vacuum_eV": {"r²SCAN+rVV10": {"highest_filled": -6.58, "lowest_empty": -4.99}, "HSE06-D3(BJ)": {"highest_filled": -6.87, "lowest_empty": -4.83}}, "dipole_e_Å": -1.06}, {"state": "the path's start", "is": "a minimum", "energy_eV": 0.0, "lengths_Å": {"Ge52–Cl84": 2.88, "Ge45–Cl84": 2.24, "Ge52–Ge44": 2.57, "Ge45–Ge44": 4.39}}, {"state": "saddle 1", "is": "a saddle", "energy_eV": 0.16, "lengths_Å": {"Ge52–Cl84": 3.2, "Ge45–Cl84": 2.21, "Ge52–Ge44": 2.91, "Ge45–Ge44": 4.49}, "angles_deg": {"Ge45–Cl84–Ge52": 144, "Ge44–Ge52–Cl84": 56}, "imaginary_wavenumber_per_cm": 18, "bonded_neighbours_Å": {"Ge44": "Si51 2.39, Ge39 2.54, Ge36 2.58, Ge52 2.91", "Ge45": "Cl84 2.21, Si53 2.38, Si40 2.39, Si37 2.41", "Ge52": "Cl83 2.17, Cl76 2.18, Cl81 2.19, Ge44 2.91", "Cl84": "Ge45 2.21"}, "loewdin_charges_e": {"Ge44": 0.07, "Ge45": 0.18, "Ge52": 0.66, "Cl84": -0.19, "mean of all atoms": 0.04}, "gap_eV": {"r²SCAN+rVV10": 1.25, "HSE06-D3(BJ)": 1.67}, "dipole_e_Å": -1.19}, {"state": "intermediate 1", "is": "a minimum", "energy_eV": -0.23, "lengths_Å": {"Ge52–Cl84": 3.38, "Ge45–Cl84": 2.33, "Ge52–Ge44": 4.05, "Ge45–Ge44": 4.29}, "bonded_neighbours_Å": {"Ge44": "Si51 2.43, Ge39 2.45, Ge36 2.45, Cl84 2.53", "Ge45": "Cl84 2.33, Si37 2.41, Si40 2.41, Si53 2.43", "Ge52": "Cl83 2.19, Cl76 2.22, Cl81 2.76", "Cl84": "Ge45 2.33, Ge44 2.53"}, "loewdin_charges_e": {"Ge44": 0.18, "Ge45": 0.18, "Ge52": 0.46, "Cl84": -0.12, "mean of all atoms": 0.04}, "gap_eV": {"r²SCAN+rVV10": 1.22, "HSE06-D3(BJ)": 1.61}, "dipole_e_Å": -1.42, "other_bonds_since_the_reactants": "Ge44–Cl84 and Si51–Cl81 formed"}, {"state": "saddle 2", "is": "a saddle", "energy_eV": 0.17, "lengths_Å": {"Ge52–Cl84": 3.15, "Ge45–Cl84": 2.55, "Ge52–Ge44": 4.23, "Ge45–Ge44": 4.16}, "angles_deg": {"Ge45–Cl84–Ge52": 142, "Ge44–Ge52–Cl84": 33}, "imaginary_wavenumber_per_cm": 91, "bonded_neighbours_Å": {"Ge44": "Cl84 2.34, Si51 2.42, Ge39 2.44, Ge36 2.45", "Ge45": "Si37 2.40, Si40 2.41, Si53 2.41, Cl84 2.55", "Ge52": "Cl83 2.20, Cl81 2.21, Cl76 2.22", "Cl84": "Ge44 2.34, Ge45 2.55"}, "loewdin_charges_e": {"Ge44": 0.2, "Ge45": 0.04, "Ge52": 0.54, "Cl84": -0.08, "mean of all atoms": 0.04}, "moments_muB": {"cell": 0.0, "Ge52": -0.11}, "gap_eV": {"r²SCAN+rVV10": 0.42, "HSE06-D3(BJ)": 0.56}, "dipole_e_Å": -1.61}, {"state": "intermediate 2", "is": "a minimum", "energy_eV": 0.02, "lengths_Å": {"Ge52–Cl84": 3.35, "Ge45–Cl84": 3.14, "Ge52–Ge44": 4.92, "Ge45–Ge44": 4.17}, "other_bonds_since_the_reactants": "Ge44–Cl84 formed"}, {"state": "saddle 3", "is": "a saddle", "energy_eV": 0.22, "lengths_Å": {"Ge52–Cl84": 2.56, "Ge45–Cl84": 3.38, "Ge52–Ge44": 4.68, "Ge45–Ge44": 3.95}, "angles_deg": {"Ge45–Cl84–Ge52": 130, "Ge44–Ge52–Cl84": 19}, "imaginary_wavenumber_per_cm": 177, "bonded_neighbours_Å": {"Ge44": "Si51 2.40, Cl84 2.42, Ge39 2.43, Ge36 2.46", "Ge45": "Si37 2.40, Si53 2.41, Si40 2.42", "Ge52": "Cl81 2.15, Cl83 2.15, Cl76 2.15, Cl84 2.56", "Cl84": "Ge44 2.42, Ge52 2.56"}, "loewdin_charges_e": {"Ge44": 0.16, "Ge45": -0.09, "Ge52": 0.82, "Cl84": -0.16, "mean of all atoms": 0.04}, "moments_muB": {"cell": 0.0, "Ge45": 0.36, "Ge52": -0.23}, "gap_eV": {"r²SCAN+rVV10": 0.53, "HSE06-D3(BJ)": 0.76}, "dipole_e_Å": -1.0}, {"state": "the path's end", "is": "a minimum", "energy_eV": -0.54, "lengths_Å": {"Ge52–Cl84": 2.12, "Ge45–Cl84": 4.87, "Ge52–Ge44": 6.15, "Ge45–Ge44": 3.19}, "bonded_neighbours_Å": {"Ge44": "Ge36 2.44, Ge39 2.46, Si51 2.51", "Ge45": "Si37 2.42, Si40 2.45, Si53 2.50", "Ge52": "Cl76 2.11, Cl81 2.11, Cl83 2.12, Cl84 2.12", "Cl84": "Ge52 2.12"}, "loewdin_charges_e": {"Ge44": 0.01, "Ge45": -0.06, "Ge52": 1.05, "Cl84": -0.2, "mean of all atoms": 0.04}, "gap_eV": {"r²SCAN+rVV10": 0.66, "HSE06-D3(BJ)": 1.02}, "dipole_e_Å": -0.81}, {"state": "the surface after the step", "is": "a minimum", "lengths_Å": {"Ge45–Ge44": 3.19}, "bonded_neighbours_Å": {"Ge44": "Ge36 2.44, Ge39 2.46, Si51 2.51", "Ge45": "Si37 2.42, Si40 2.44, Si53 2.50"}, "loewdin_charges_e": {"Ge44": 0.01, "Ge45": -0.05, "mean of all atoms": 0.04}, "gap_eV": {"r²SCAN+rVV10": 0.66, "HSE06-D3(BJ)": 1.02}, "band_edges_from_the_vacuum_eV": {"r²SCAN+rVV10": {"highest_filled": -6.33, "lowest_empty": -5.66}, "HSE06-D3(BJ)": {"highest_filled": -6.62, "lowest_empty": -5.59}}, "dipole_e_Å": -0.84}, {"state": "the leaving gas", "is": "a molecule of GeCl₄", "lengths_Å": {"Ge52–Cl84": 2.11}, "bonded_neighbours_Å": {"Ge52": "Cl84 2.11, Cl76 2.11, Cl81 2.11, Cl83 2.12", "Cl84": "Ge52 2.11"}, "loewdin_charges_e": {"Ge52": 1.06, "Cl84": -0.19, "mean of all atoms": 0.06}, "homo_lumo_gap_eV": {"r²SCAN+rVV10": 5.29, "HSE06-D3(BJ)": 6.33}}]}, "structures": {"about": "Positions in Å of the reacting groups and the atoms that hold them, with the vacuum along +z. The minima and saddles are r²SCAN+rVV10's. The slab is periodic in its plane, so two bonded atoms may be printed a cell apart.", "the path's start": "Ge36 5.59 2.76 12.56; Si37 8.20 5.47 12.41; Ge39 8.28 0.05 12.76; Si40 11.22 2.79 12.35; Ge44 6.73 1.33 14.28; Ge45 9.91 4.29 13.66; Si51 4.73 0.34 15.22; Ge52 7.43 1.87 16.69; Si53 10.60 6.06 15.09; Cl76 8.79 2.73 18.14; Cl81 5.55 2.41 17.66; Cl83 7.89 -0.23 17.00; Cl84 9.72 2.57 15.08", "saddle 1": "Ge36 5.67 2.72 12.66; Si37 8.21 5.51 12.37; Ge39 8.26 0.01 12.70; Si40 11.20 2.81 12.37; Ge44 6.78 1.18 14.41; Ge45 9.88 4.34 13.64; Si51 4.71 0.32 15.23; Ge52 7.38 1.59 17.23; Si53 10.54 6.08 15.12; Cl76 8.91 2.89 18.08; Cl81 5.50 2.51 17.89; Cl83 7.67 -0.06 18.60; Cl84 9.27 2.58 14.84", "saddle 2": "Ge36 5.58 2.80 12.46; Si37 8.24 5.52 12.40; Ge39 8.33 -0.08 12.54; Si40 11.14 2.79 12.52; Ge44 6.81 1.25 13.91; Ge45 9.71 4.24 13.80; Si51 4.96 0.40 15.21; Ge52 7.73 1.53 18.02; Si53 10.50 6.04 15.20; Cl76 9.31 3.01 18.50; Cl81 5.93 2.44 18.93; Cl83 8.18 -0.12 19.40; Cl84 8.44 2.45 15.09", "saddle 3": "Ge36 5.61 2.83 12.46; Si37 8.27 5.51 12.40; Ge39 8.34 -0.06 12.56; Si40 11.10 2.80 12.55; Ge44 6.83 1.28 13.92; Ge45 9.57 4.12 13.88; Si51 4.96 0.38 15.13; Ge52 8.12 1.57 18.41; Si53 10.46 5.96 15.14; Cl76 9.74 2.89 18.94; Cl81 6.30 2.48 19.09; Cl83 8.37 -0.28 19.46; Cl84 8.20 1.75 15.86", "the path's end": "Ge36 5.61 2.82 12.39; Si37 8.23 5.47 12.40; Ge39 8.34 0.00 12.59; Si40 11.08 2.76 12.55; Ge44 7.14 1.68 13.92; Ge45 9.39 3.94 13.87; Si51 5.20 0.60 15.11; Ge52 7.85 1.90 20.02; Si53 10.39 5.85 15.14; Cl76 8.48 2.43 21.97; Cl81 5.87 2.55 19.70; Cl83 7.98 -0.20 19.78; Cl84 9.14 2.83 18.61"}, "notes_on_the_results": {"doubts": ["The layer is crowded, with a Cl of the reacting atom 3.06 Å from another atom's, and the energies include that strain or its relief."]}, "run_times": ["search for the lowest product with the learned potential PET-MAD and D3(BJ), 3 runs (82 to 84 atoms): 173 to 207 s each on 16 vCPUs (AMD EPYC, Intel Xeon).", "r²SCAN+rVV10 relaxation, with the learned potential PET-MAD choosing the steps, 13 runs (79 to 84 atoms): 36 to 298 s each on 16 vCPUs (AMD EPYC, AMD EPYC 9755, Intel Xeon, Intel Xeon Platinum 8375C).", "r²SCAN+rVV10 single point, with a search for lower electronic states, 28 runs (79 to 84 atoms): 76 to 1,076 s each on 16 vCPUs (AMD EPYC, AMD EPYC 9755, Intel Xeon).", "r²SCAN+rVV10 relaxation of a molecule in the DFT code, with the learned potential PET-MAD choosing the steps, 4 runs (2 to 5 atoms): 10 to 23 s each on 8 vCPUs (AMD EPYC, Intel Xeon).", "r²SCAN+rVV10 single point of a molecule in the DFT code, with a search for lower electronic states, 4 runs (2 to 5 atoms): 13 to 26 s each on 8 vCPUs (AMD EPYC, Intel Xeon).", "relaxations with the learned potential PET-MAD and D3(BJ) (84 atoms): 281 s on 8 vCPUs (AMD EPYC).", "search for the step's paths with the learned potential PET-MAD and D3(BJ) (84 atoms): 2,406 s on 16 vCPUs (AMD EPYC).", "starts for a second search with the learned potential PET-MAD and D3(BJ) (84 atoms): 429 s on 8 vCPUs (AMD EPYC).", "searches for saddles and their ends with a learned potential, and not DFT (84 atoms): 22 s on one shared H100.", "single points on a second search's paths with the learned potential PET-MAD and D3(BJ) (84 atoms): 72 s on 4 vCPUs (AMD EPYC).", "r²SCAN+rVV10 search for saddles and their ends in the DFT code, with the learned potential PET-MAD choosing the steps (84 atoms): 13,013 s on 16 vCPUs (Intel Xeon).", "first guesses at the step's saddles with the learned potential PET-MAD and D3(BJ) (84 atoms): 275 s on 16 vCPUs (AMD EPYC).", "relaxations with a learned potential, and not DFT (79 atoms): 7 s on one shared H100.", "checks of the proposed structures with the learned potential PET-MAD and D3(BJ) (84 atoms): 44 s on 8 vCPUs (Intel Xeon).", "rev-vdW-DF2 single point of a molecule in the DFT code, with a search for lower electronic states (5 atoms): 12 s on 8 vCPUs (AMD EPYC).", "RPBE single point of a molecule in the DFT code, with a search for lower electronic states (5 atoms): 7 s on 8 vCPUs (AMD EPYC).", "HSE06-D3(BJ) single point of a molecule in the DFT code, with a search for lower electronic states (5 atoms): 16 s on 8 vCPUs (AMD EPYC).", "rev-vdW-DF2 single point, with a search for lower electronic states (84 atoms): 144 s on 16 vCPUs (Intel Xeon).", "RPBE single point, with a search for lower electronic states (84 atoms): 61 s on 16 vCPUs (AMD EPYC).", "HSE06-D3(BJ) single point, with a search for lower electronic states (84 atoms): 873 s on 16 vCPUs (Intel Xeon).", "rev-vdW-DF2 single points on 5 structures in the DFT code, with a search for lower electronic states (84 atoms): 941 s on 16 vCPUs (Intel Xeon).", "RPBE single points on 5 structures in the DFT code, with a search for lower electronic states (84 atoms): 622 s on 16 vCPUs (AMD EPYC).", "HSE06-D3(BJ) single points on 5 structures in the DFT code, with a search for lower electronic states (84 atoms): 99 s on one H100.", "r²SCAN+rVV10 force constants by finite differences in the DFT code, 13 runs (79 to 84 atoms): 632 to 8,975 s each on 16 vCPUs (AMD EPYC, Intel Xeon, Intel Xeon 6975P-C).", "r²SCAN+rVV10 force constants by finite differences in the DFT code (5 atoms): 77 s on 8 vCPUs (AMD EPYC).", "r²SCAN+rVV10 search for a saddle and its ends in the DFT code, with the learned potential PET-MAD choosing the steps, 4 runs (84 atoms): 521 to 2,328 s each on 16 vCPUs (AMD EPYC, Intel Xeon).", "r²SCAN+rVV10 chain of points between two minima in the DFT code, with the learned potential PET-MAD choosing the steps (84 atoms): 3,473 s on 16 vCPUs (Intel Xeon 6975P-C).", "rev-vdW-DF2 single points on 6 structures in the DFT code, with a search for lower electronic states (84 atoms): 838 s on 16 vCPUs (Intel Xeon).", "RPBE single points on 6 structures in the DFT code, with a search for lower electronic states (84 atoms): 798 s on 16 vCPUs (Intel Xeon).", "HSE06-D3(BJ) single points on 6 structures in the DFT code, with a search for lower electronic states (84 atoms): 149 s on one H100."]}